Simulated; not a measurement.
{"formula": "Na2CaCoF6", "space_group": "P2_1/c", "property": "Bader charges", "method": {"name": "r²SCAN+U (U = 2.3 eV on Co), with Bader's analysis of the density", "program": "our DFT code", "known_error": "In our tests on over 100 crystals, our DFT code's and VASP's mean charges of an element differed by 0.01 e in the median, and by about 0.3 e at most, in perchlorates, where our DFT code's match a calculation with all the electrons."}, "notes": ["A Bader charge is not an oxidation state: in a salt it's usually smaller, and in an alloy it also counts how the atoms share the space.", "Our own script averages the atoms' charges, and gives any maximum of the density on a bond between two like atoms of a non-metal or metalloid to those atoms.", "The remaining notes are on the crystal's structure and ground state.", "In our tests on five chlorides and bromides, the gap in r²SCAN with a U was up to 1.5 eV too narrow. We have tested no fluoride, whose gap may be several eV too narrow.", "r²SCAN+U can choose the wrong magnetic order, or give one to a crystal that really has none."], "caution": "The crystal's structure or ground state is in some doubt; see the notes after the results.", "values": {"mean_charges_e": {"Na": 0.91, "Ca": 1.66, "Co": 1.54, "F": -0.84}, "mean_basin_volumes_Å3": {"Na": 8.4, "Ca": 11.4, "Co": 9.2, "F": 15.3}}, "structure": {"cell": {"a": 5.55, "b": 5.793, "c": 9.71, "beta": 124.23}, "sites": [["Na", "4e", 0.2705, 0.061, 0.7506], ["Ca", "2a", 0, 0, 0], ["Co", "2d", 0.5, 0, 0.5], ["F", "4e", 0.1336, 0.0639, 0.2628], ["F", "4e", 0.2709, 0.6843, 0.0671], ["F", "4e", 0.3928, 0.2061, 0.0704]], "relaxed_in": "r²SCAN+U (U = 2.3 eV on Co)", "starting_structure": "a calculated one from the Alexandria database"}, "ground_state": {"method": "r²SCAN+U", "program": "our DFT code", "energy_above_hull_meV_per_atom": 43, "magnetic_order": "ferromagnetic", "kind_of_order_is_decided_in_this_method": false}, "notes_on_the_results": {"notes": ["The remaining notes are on the crystal's structure and ground state.", "The magnetic order is undecided, since the lowest states are too close to rank with confidence."]}, "run_times": {"this_property": ["Our DFT code, r²SCAN+U single point with Bader charges (20 atoms, 150 k-points, spin-polarised): 42 s on 16 vCPUs (Intel Xeon)."]}}